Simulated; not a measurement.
{"formula": "Nb2Co4P3", "space_group": "P-62m", "property": "magnetic moments under pressure", "method": {"name": "r²SCAN, from cells of slightly less and more volume with the shape and atoms relaxed, at 0 K", "program": "dft", "known_error": "In our tests of r²SCAN on three strongly magnetic metals, the net moment's fall with pressure was within 12% of the measured one in two of them, but three times too small in YFe₂, and in 29 crystals whose d ln m/d ln V was 1 or more, another meta-GGA found no magnetic order in half, and typically differed by a factor of two in the rest."}, "notes": ["The remaining notes are on the crystal's structure and ground state.", "r²SCAN puts the magnetic metals Cr, Fe and Co too low in energy beside many of their compounds, so one that has been made can seem unstable, most of all where that element is among its competing phases.", "r²SCAN can give a metal moments that are too large, or that the real one lacks, and can choose the wrong order."], "values": {"log_moment_slope_with_log_volume": 0.91, "hydrostatic_bulk_modulus_GPa": 244}, "structure": {"cell": {"a": 11.842, "c": 3.575}, "sites": [["Nb", "2c", "1/3", "2/3", 0], ["Nb", "3f", 0.4439, 0, 0], ["Nb", "3g", 0.8242, 0, 0.5], ["Co", "1a", 0, 0, 0], ["Co", "3g", 0.275, 0, 0.5], ["Co", "6j", 0.1795, 0.3698, 0], ["Co", "6k", 0.1278, 0.6434, 0.5], ["P", "3f", 0.1751, 0, 0], ["P", "3f", 0.6494, 0, 0], ["P", "6k", 0.1727, 0.4825, 0.5]], "relaxed_in": "r²SCAN", "starting_structure": "a calculated one from the Materials Project"}, "ground_state": {"method": "r²SCAN", "program": "dft", "energy_above_hull_meV_per_atom": 4, "magnetic_order": "ferromagnetic"}, "notes_on_the_results": {"notes": ["With 2% less and more volume (steps of 0.02 in ln V), and the shape and atoms relaxed, in the same magnetic order, the pressure changes by +5.10 and −4.64 GPa, which is a bulk modulus of 244 GPa. Each 1% of volume changes a by 0.31% and c by 0.37%.", "The integral of the spin density's size, which is 0.36 μB per atom, changes by −1.68% when squeezed and by +1.98% when stretched, so d ln m/d ln V is 0.91. The net moment changes by −0.001 and +0.001 μB per formula unit."]}, "run_times": {"this_property": ["r²SCAN relaxation in a fixed cell, 5 runs (36 atoms, 350 k-points, spin-polarised): from 2.1 min (1 step) to 4.3 min (5 steps) on 16 vCPUs (AMD EPYC), summing to 16 min."]}}